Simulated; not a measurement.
{"formula": "ErRh3Si2", "space_group": "Imma", "property": "orbital make-up of the electronic states", "method": {"name": "r²SCAN, with Löwdin's projections of the states", "program": "our DFT code", "known_error": "In our tests on 61 crystals, our DFT code and VASP agreed within 0.05 eV on a centre and 1 point on a share nine times in ten, but another choice of orbitals often changes a share by 10 to 60% of itself, and typically moves a centre by 0.1 eV, or by 0.3 for an early metal's d and 0.7 for a metal's p."}, "notes": ["Our DFT code projects the states on free atoms' orbitals, made orthogonal by Löwdin's method, and our own script averages over energy, so counts and shares are approximate.", "A shell's centre is the mean energy of the middle 80% of its filled states, over all its element's atoms, and its marks are the means around their 10% and 90% points. Its count includes its share of the bonds, so a formally empty shell has one too.", "Energies are from the Fermi level, and states are counted down to −12 eV, or −17 for Er 5d and Si 3p. A shell may have gaps between its marks, so its centre is a mean and needn't be a level. Weight in a distant band can pull a mark far out, and the centre too.", "Densities of states are of both spins, and are converged to about 5%, except beside narrow peaks and in dips. Those at the Fermi level are averaged over about 0.1 eV, so beside a steep edge they take in its tail.", "The rest of the states lies in shells that aren't named, such as most elements' outer s, or in no orbital, as between the atoms. Most metals' empty p shells aren't projected on, so their neighbours' counts and shares take in part of that weight.", "The d shell of Er is wide enough to take in part of the neighbours' states, so its weight in the filled states and at the Fermi level can be too high.", "The remaining notes are on the crystal's structure and ground state.", "Er is calculated as trivalent, with its 4f electrons held in the core, so their moment and levels are left out. Its PAW file is pslibrary's, regenerated with an added f projector that was set by agreement with VASP."], "caution": "The crystal's structure or ground state is in some doubt; see the notes after the results.", "values": {"filled_shells": {"Er 5d": {"electrons_per_atom": 1.9, "centre_eV": -2.98, "lower_mark_eV": -7.2, "upper_mark_eV": -0.7}, "Rh 4d": {"electrons_per_atom": 8.4, "centre_eV": -3.17, "lower_mark_eV": -5.7, "upper_mark_eV": -1.3}, "Si 3p": {"electrons_per_atom": 2.7, "centre_eV": -4.4, "lower_mark_eV": -7.1, "upper_mark_eV": -1.2}}, "states_at_the_fermi_level_per_eV_per_atom": 0.15, "mean_states_per_eV_per_atom_in_ranges_from_the_fermi_level": {"−1.5 to 0 eV": 0.54, "−0.3 to 0 eV": 0.22, "0 to 0.3 eV": 0.15, "0 to 1.5 eV": 0.41}, "shares_at_the_fermi_level_percent": {"Rh 4d": 39, "Er 5d": 26, "Si 3p": 20, "the rest": 15}, "states_at_the_fermi_level_per_eV_per_atom_of_its_element": {"Er 5d": 0.24, "Rh 4d": 0.12, "Si 3p": 0.092}}, "structure": {"cell": {"a": 7.124, "b": 9.522, "c": 5.503}, "sites": [["Er", "4e", 0, 0.25, 0.7006], ["Rh", "4c", 0.25, 0.25, 0.25], ["Rh", "8f", 0.2861, 0, 0], ["Si", "8h", 0, 0.078, 0.193]], "relaxed_in": "r²SCAN", "starting_structure": "a calculated one from the Materials Project"}, "ground_state": {"method": "r²SCAN", "program": "our DFT code", "energy_above_hull_meV_per_atom": 0, "magnetic_order_without_4f_moments": "none"}, "notes_on_the_results": {"notes": ["Within 1.5 eV of the Fermi level the density of states, per eV and atom and averaged over about 0.1 eV, is highest (1.16) at the lower end of that range. Within 1.5 eV of the Fermi level it is lowest (0.13) at +0.10 eV.", "The remaining notes are on the crystal's structure and ground state.", "Learned potentials relaxed some other structures of this formula and put them higher, and DFT didn't calculate them, so one may still be lower."]}, "run_times": {"this_property": ["Our DFT code, r²SCAN single point with density of states (12 atoms, 8×8×8 k-mesh, 15×15×15 k-mesh for the density of states): 48 s on 16 vCPUs (AMD EPYC)."]}}